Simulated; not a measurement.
{"formula": "Mg2PdBi2", "space_group": "Ibam", "property": "orbital make-up of the electronic states", "method": {"name": "r²SCAN, with Löwdin's projections of the states", "program": "our DFT code", "known_error": "In our tests on 61 crystals, our DFT code and VASP agreed within 0.05 eV on a centre and 1 point on a share nine times in ten, but another choice of orbitals often changes a share by 10 to 60% of itself, and typically moves a centre by 0.1 eV, or by 0.3 for an early metal's d and 0.7 for a metal's p."}, "notes": ["Our DFT code projects the states on free atoms' orbitals, made orthogonal by Löwdin's method, and our own script averages over energy, so counts and shares are approximate.", "A shell's centre is the mean energy of the middle 80% of its filled states, over all its element's atoms, and its marks are the means around their 10% and 90% points. Its count includes its share of the bonds, so a formally empty shell has one too.", "Energies are from the Fermi level, and states are counted down to −12 eV, or −17 for Bi 6s and Bi 6p. A shell may have gaps between its marks, so its centre is a mean and needn't be a level. Weight in a distant band can pull a mark far out, and the centre too.", "Densities of states are of both spins, and are converged to about 5%, except beside narrow peaks and in dips. Those at the Fermi level are averaged over about 0.1 eV, so beside a steep edge they take in its tail.", "The rest of the states lies in shells that aren't named, such as most elements' outer s, or in no orbital, as between the atoms. Most metals' empty p shells aren't projected on, so their neighbours' counts and shares take in part of that weight.", "These states are calculated without spin–orbit coupling, which would split Bi 6p."], "values": {"filled_shells": {"Pd 4d": {"electrons_per_atom": 9.5, "centre_eV": -3.38, "lower_mark_eV": -4.6, "upper_mark_eV": -1.8}, "Bi 6s": {"electrons_per_atom": 1.9, "centre_eV": -10.97, "lower_mark_eV": -11.7, "upper_mark_eV": -6.7}, "Bi 6p": {"electrons_per_atom": 4.0, "centre_eV": -2.56, "lower_mark_eV": -4.9, "upper_mark_eV": -0.5}}, "states_at_the_fermi_level_per_eV_per_atom": 0.42, "mean_states_per_eV_per_atom_in_ranges_from_the_fermi_level": {"−1.5 to 0 eV": 0.51, "−0.3 to 0 eV": 0.45, "0 to 0.3 eV": 0.44, "0 to 1.5 eV": 0.28}, "shares_at_the_fermi_level_percent": {"Bi 6p": 70, "Pd 4d": 14, "Bi 6s": 1, "the rest": 15}, "states_at_the_fermi_level_per_eV_per_atom_of_its_element": {"Pd 4d": 0.29, "Bi 6s": 0.013, "Bi 6p": 0.73}}, "structure": {"cell": {"a": 6.338, "b": 12.62, "c": 6.042}, "sites": [["Mg", "8j", 0.1927, 0.4031, 0], ["Pd", "4a", 0, 0, 0.25], ["Bi", "8j", 0.2297, 0.1522, 0]], "relaxed_in": "r²SCAN", "starting_structure": "a calculated one from the Alexandria database"}, "ground_state": {"method": "r²SCAN", "program": "our DFT code", "energy_above_hull_meV_per_atom": 67, "magnetic_order": "none"}, "notes_on_the_results": {"notes": ["Within 1.5 eV of the Fermi level the density of states, per eV and atom and averaged over about 0.1 eV, is highest (0.62) at −0.95 eV. Within 1.5 eV of the Fermi level it is lowest (0.090) at the upper end of that range."]}, "run_times": {"this_property": ["Our DFT code, r²SCAN single point with density of states (10 atoms, 7×7×7 k-mesh, 12×12×12 k-mesh for the density of states): 30 s on 16 vCPUs (AMD EPYC)."]}}